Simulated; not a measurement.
{"formula": "Sr2BiV3O11", "space_group": "P-1", "property": "point defect", "of": {"defect": "N on O's site", "site": ["O", "2i", 0.4734, 0.6596, 0.4055]}, "method": {"name": "DD-RSH-CAM supercell at one k-point, with the atoms held where r²SCAN left them after a search in PBEsol, and corrected for its size", "program": "VASP 6.6.1, with our DFT code for the band gap and the permittivities, and pydefect 0.10.1 for the correction", "known_error": "Four deep acceptors' levels were 0.4 to 1.2 eV deeper than measured."}, "caution": "Some of these results are doubtful; see the notes after them.", "structure": {"cell": {"a": 6.984, "b": 7.009, "c": 10.225, "alpha": 98.87, "beta": 95.76, "gamma": 92.54}, "sites": [["Sr", "2i", 0.147, 0.2543, 0.4761], ["Sr", "2i", 0.1583, 0.6079, 0.8646], ["Bi", "2i", 0.3468, 0.076, 0.1406], ["V", "2i", 0.1392, 0.1114, 0.8351], ["V", "2i", 0.3423, 0.7634, 0.5391], ["V", "2i", 0.3683, 0.5769, 0.237], ["O", "2i", 0.0451, 0.0578, 0.2327], ["O", "2i", 0.084, 0.2584, 0.9726], ["O", "2i", 0.1634, 0.4655, 0.2633], ["O", "2i", 0.1861, 0.9139, 0.489], ["O", "2i", 0.2002, 0.2576, 0.7301], ["O", "2i", 0.1998, 0.6041, 0.5986], ["O", "2i", 0.3276, 0.7493, 0.1375], ["O", "2i", 0.3285, 0.9719, 0.8927], ["O", "2i", 0.4686, 0.1264, 0.3506], ["O", "2i", 0.4734, 0.6596, 0.4055], ["O", "2i", 0.4926, 0.4026, 0.1561]], "relaxed_in": "r²SCAN", "starting_structure": "a calculated one from the Materials Project"}, "values": {"host_band_gap_eV": 5.4, "stable_charges": [3, 2, 1, -1], "further_charges_may_be_stable": true, "transition_levels": [{"charges": "+3/+2", "above_valence_band_eV": 1.56, "below_conduction_band_eV": 3.85}, {"charges": "+2/+1", "above_valence_band_eV": 2.53, "below_conduction_band_eV": 2.88}, {"charges": "+1/-1", "above_valence_band_eV": 2.63, "below_conduction_band_eV": 2.77}]}, "ground_state": {"method": "r²SCAN", "program": "our DFT code", "energy_above_hull_meV_per_atom": 0, "magnetic_order": "none"}, "notes_on_the_results": {"notes": ["Charges from +3 to −1 were calculated, in a supercell of 68 atoms whose images lie 9.7 Å apart. There, at one mean-value k-point, away from Γ, VASP relaxed 18 defect structures with PBEsol, and then, with r²SCAN, the best at each charge that the defect held. A relaxation stops, often at its first step in the second functional, once it is predicted to gain under 4 meV more in the first or 8 meV in the second, and that gain is counted. One that runs out of steps may have up to 50 meV left. The size correction (after Kumagai and Oba) uses a static permittivity of 12.8 to 20.0 by axis. Of three sites it is on the one that is lowest at a charge of −1, by 0.04 and 0.33 eV in PBEsol. Its other charges were started only there, and on another site its levels may differ. Of the eleven sites that O has, only three were calculated.", "VASP then ran DD-RSH-CAM on five of the defect's structures and on the perfect cell, with the atoms held. Those are the states that were stable in r²SCAN or might become so, and the hybrid hasn't tested any other charge. The valence-band top is the perfect cell's highest level, moved by r²SCAN's step from its k-point to the true top, and the gap of 5.4 eV is DD-RSH-CAM's by our DFT code. These values leave out spin–orbit coupling, which narrows the ground state's gap by 0.09 eV. DD-RSH-CAM's share of exact exchange falls from 100% at short range to 25% at long range, which is the inverse of the crystal's electronic permittivity, and is half way between at 0.4 Å. Where a band edge is made of d levels whose shell isn't full, DD-RSH-CAM's gap can be far too wide: by 1 to 3 eV in the monoxides from MnO to NiO (Liu et al., 2020, J. Phys.: Condens. Matter 32, 015502). In our tests it is 0.7 eV too wide in TiO₂, whose shell is empty, and in LiCoO₂, whose cobalt has no moment, it is 6.5 eV where HSE06 gives 4.2.", "As the Fermi level rises through the gap, the defect's charge goes from +3 to +2, then +1, then −1. (+3/+2) lies 1.56 eV above the valence-band top and 3.85 eV below the conduction-band bottom. (+2/+1) lies 2.53 eV above the valence-band top and 2.88 eV below the conduction-band bottom. (+1/−1) lies 2.63 eV above the valence-band top and 2.77 eV below the conduction-band bottom. It takes more than one electron at once (negative U), and there the charge 0 lies 0.61 eV higher.", "Counting from the valence-band top, the study from r²SCAN's energies, in HSE06's gap of 4.0 eV, has (+3/+2) at 0.88 eV; (+2/+1) at 1.50 eV; (+1/−1) at 1.77 eV. That puts (+3/+2) 3.16 eV, (+2/+1) 2.54 eV and (+1/−1) 2.27 eV below HSE06's conduction-band bottom.", "At a charge of −1, it has 2 V at 1.78 Å, where O had 2 V at 1.80 Å. At a charge of +1, it has 1 O at 1.42 Å and 2 V at 1.87 to 1.91 Å, where O had 2 V at 1.80 Å, and lies 0.8 Å off the site. At a charge of +2, with one unpaired electron and 72% of the atoms' spin on one N and one O, it has 1 O at 1.31 Å and 2 V at 1.93 Å, where O had 2 V at 1.80 Å, and lies 0.8 Å off the site, and one V atom has moved 0.8 Å off its site. At a charge of +3, it has 1 O at 1.21 Å, where O had 2 V at 1.80 Å (of which 2 V are now 2.03 to 2.09 Å away), and lies 1.5 Å off the site, and 2 O atoms have moved 2.0 to 2.3 Å towards the defect's site.", "At a charge of +3, DD-RSH-CAM leaves a force of 1.5 eV/Å, net of any in the perfect cell, on an atom, so that state might gain up to some tenths of an eV by relaxing.", "No charge more positive than +3 was calculated, though it may reach one, so a level may be missing. Only the nearest neighbours are listed, so longer bonds may be left out.", "The remaining notes are on the crystal's structure and ground state.", "Without spin–orbit coupling, a wide gap in r²SCAN of an oxide of Bi is typically within about 10% of the measured edge of absorption."]}, "run_times": {"this_property": ["Our DFT code, r²SCAN DFPT permittivity and Born charges with their ground state (34 atoms, 24 k-points, further k-points of its own for the field's response): 40 s on 16 vCPUs (AMD EPYC).", "Our DFT code, RPA@r²SCAN dielectric matrix at one q-point with its ground state (34 atoms, 2 k-points, 2,049 empty bands, 150 eV screening cutoff): 2.0 min on 16 vCPUs (AMD EPYC).", "Our DFT code, DD-RSH-CAM single point (34 atoms, 12 k-points): 3.3 min on 16 vCPUs (AMD EPYC).", "Our DFT code, DD-RSH-CAM's screened stand-in single point with band energies (34 atoms, 12 k-points, bands at 2 k-points): 4.1 min on 16 vCPUs (AMD EPYC).", "Our DFT code, r²SCAN single point (34 atoms, 24 k-points): 10 s on 16 vCPUs (AMD EPYC).", "Our DFT code, HSE06 single point with band energies (34 atoms, 12 k-points, bands at 2 k-points): 3.6 min on 16 vCPUs (AMD EPYC).", "Our DFT code, r²SCAN single point with band energies (34 atoms, 40 k-points, bands at 4 k-points): 15 s on 16 vCPUs (AMD EPYC).", "Our DFT code, r²SCAN DFPT Γ-point phonons, permittivity and Born charges with their ground state (34 atoms, 24 k-points, further k-points of its own for the field's response): 2.3 min on 16 vCPUs (Intel Xeon).", "pydefect, finite-size charge corrections, 23 runs: 2 to 5 s each on 4 vCPUs, summing to 67 s.", "Its runs, timed or not, include those on the perfect crystal, and the semilocal search for the defect's structures."]}}